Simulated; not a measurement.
{"formula": "CaP7", "space_group": "P2_1/c", "property": "electric field gradients and quadrupole couplings", "method": {"name": "r²SCAN", "program": "dft", "known_error": "In our tests on 74 crystals, 83 quadrupole couplings of various elements lay typically 10% from the measured ones, and within 25% four times in five, though small ones can be far off."}, "notes": ["The gradients are for atoms at rest. Vzz is the tensor's principal value of largest size. A coupling is the size of eQVzz/h, for the isotope's tabulated quadrupole moment Q (Stone, IAEA, INDC(NDS)-0833, 2021). A site's number counts its element's sites in the structure's order.", "The remaining notes are on the crystal's structure and ground state.", "The gap in r²SCAN is typically 20 to 30% too narrow, by our tests."], "values": {"sites": {"Ca": {"Vzz_1e21_V_per_m2": 1.46, "asymmetry": 0.24, "Vzz_axis": "at 49° to its shortest bond (to P)", "isotope": "43Ca", "quadrupole_coupling_size_MHz": 1.44, "highest_NQR_line_MHz": 0.307}, "P1": {"Vzz_1e21_V_per_m2": -8.93, "asymmetry": 0.29}, "P2": {"Vzz_1e21_V_per_m2": -12.4, "asymmetry": 0.65}, "P3": {"Vzz_1e21_V_per_m2": -7.63, "asymmetry": 0.22}, "P4": {"Vzz_1e21_V_per_m2": -8.59, "asymmetry": 0.12}, "P5": {"Vzz_1e21_V_per_m2": -12.3, "asymmetry": 0.62}, "P6": {"Vzz_1e21_V_per_m2": -9.47, "asymmetry": 0.19}, "P7": {"Vzz_1e21_V_per_m2": -8.43, "asymmetry": 0.2}}}, "structure": {"cell": {"a": 10.416, "b": 5.698, "c": 13.187, "beta": 122.76}, "sites": [["Ca", "4e", 0.2411, 0.1054, 0.2769], ["P", "4e", 0.0002, 0.5395, 0.9173], ["P", "4e", 0.0437, 0.2014, 0.8636], ["P", "4e", 0.2153, 0.0514, 0.0404], ["P", "4e", 0.223, 0.702, 0.9715], ["P", "4e", 0.3613, 0.5886, 0.2754], ["P", "4e", 0.4193, 0.5608, 0.1388], ["P", "4e", 0.4252, 0.2146, 0.0666]], "relaxed_in": "r²SCAN", "starting_structure": "a guess, made by putting other elements into another crystal's structure, and relaxing or resizing it with learned potentials"}, "ground_state": {"method": "r²SCAN", "program": "dft", "energy_above_hull_meV_per_atom": 0, "magnetic_order": "none"}, "run_times": {"this_property": ["r²SCAN single point with electric field gradients (32 atoms, 60 k-points): 10 s on 16 vCPUs (AMD EPYC)."]}}